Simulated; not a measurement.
{"formula": "Mg3ZnS4", "space_group": "P-43m", "property": "band gap under pressure", "method": {"name": "r²SCAN, from cells of slightly less and more volume with the shape and atoms relaxed, at 0 K", "program": "dft", "known_error": "In our tests of r²SCAN on nine mostly stiff crystals without moments, the gap's dE/d ln V was on average 1.0 eV from the measured one and its dE/dP 7 meV per GPa, though a soft crystal's error per GPa can be many times that."}, "notes": ["The remaining notes are on the crystal's structure and ground state.", "The gap in r²SCAN is typically 20 to 30% too narrow, by our tests."], "values": {"gap_slope_with_pressure_meV_per_GPa": 69.1, "gap_slope_with_log_volume_eV": -4.43, "least_direct_gap_slope_with_log_volume_eV": -4.43, "hydrostatic_bulk_modulus_GPa": 64.0}, "structure": {"cell": {"a": 5.594}, "sites": [["Mg", "3c", 0, 0.5, 0.5], ["Zn", "1a", 0, 0, 0], ["S", "4e", 0.2437, 0.2437, 0.2437]], "relaxed_in": "r²SCAN", "starting_structure": "a calculated one from the Alexandria database"}, "ground_state": {"method": "r²SCAN", "program": "dft", "energy_above_hull_meV_per_atom": 35, "band_gap_eV": 3.58, "magnetic_order": "none"}, "notes_on_the_results": {"notes": ["With 2% less and more volume (steps of 0.02 in ln V), and the shape and atoms relaxed, the pressure changes by +1.33 and −1.23 GPa, which is a bulk modulus of 64.0 GPa.", "The r²SCAN gap changes by +88 meV when squeezed and by −89 meV when stretched, so dE/d ln V is −4.43 eV and dE/dP is 69.1 meV per GPa.", "The gap stays direct, so the least direct gap has nearly the same slope."]}, "run_times": {"this_property": ["r²SCAN relaxation in a fixed cell, 3 runs (8 atoms, 256 k-points): from 7 s (1 step) to 10 s (2 steps) on 4 vCPUs, summing to 26 s.", "r²SCAN single point with band energies, 3 runs (8 atoms, 54 k-points): from 6 s (bands at 18 k-points) to 9 s (bands at 26 k-points) on 4 vCPUs, summing to 22 s.", "Together these used 3.2 vCPU-minutes."]}}